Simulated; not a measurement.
{"formula": "InV2O5", "space_group": "Cmcm", "property": "relaxed structure and formation energy", "method": {"name": "r²SCAN+U (U = 1 eV on V)", "program": "dft", "known_error": "On oxides and halides with a U in our tests, it missed measured formation enthalpies by 0.03 eV per atom and volumes by 1% on average. Its competing phases and elements may have used any of our builds. Put on one zero, their energies agreed within 0.13 meV per atom in nine of ten, but about one magnetic run in fifty ended in another state."}, "notes": ["A learned potential took the relaxation's first steps, and DFT finished it. No distortion of lower symmetry was looked for, except any that an order of spins or orbitals brings, so the crystal may be unstable against one.", "The hull is built from a list of measured and predicted phases of these elements, in the same method. Most of those were relaxed by a learned potential and then loosely by DFT, which in a few left the potential's cell as it was.", "The energies of the metals with a U, and of O₂, F₂ and Cl₂, each have a shift that is fitted to measured formation enthalpies.", "The states at the Fermi level are averaged over about 0.1 eV.", "A label such as O1 counts that element's sites, in the structure's order.", "The formation energy is relative to tetragonal In, V's fitted energy and O₂'s fitted energy.", "Our list of phases has no other structure of this formula, so none was compared.", "r²SCAN+U can choose the wrong magnetic order, or give one to a crystal that really has none.", "A U can give moments to a compound with one d electron that really has none, as it does the metal SrVO₃, and VO₂, whose ions really pair."], "caution": "Some of these results are doubtful; see the notes after them.", "values": {"formation_energy_eV_per_atom": -2.278, "energy_above_hull_meV_per_atom": 50, "band_gap_eV": 0.0, "states_at_fermi_level_per_eV_per_atom": 0.2, "unenhanced_sommerfeld_coefficient_mJ_per_K2_per_mol_of_atoms": 0.48, "density_g_per_cm3": 5.08, "volume_Å3_per_atom": 12.13, "magnetic_order": "ferromagnetic", "kind_of_order_is_decided_in_this_method": false, "net_moment_μB_per_formula_unit": 3.0, "dimensions_of_bonding": 3, "is_polar": false, "nearest_neighbours_Å": {"V–O": 1.86, "In–O": 2.08}, "neighbours": {"In": "6 O (4 at 2.08 and 2 at 2.40 Å)", "V": "6 O (4 at 1.86 to 1.95 and 2 at 2.20 to 2.22 Å)", "O1": "2 In at 2.08 Å and 2 V at 2.20 Å", "O2": "2 V at 1.86 and 1.95 Å and 1 In at 2.08 Å", "O3": "3 V (2 at 1.90 and 1 at 2.22 Å, the nearest two 148° apart) and 1 In at 2.40 Å"}, "shortest_distances_of_other_pairs_Å": {"V–V": 2.91, "In–V": 3.28, "In–In": 3.65}, "lowest_mixture_of_other_formulas": [{"formula": "V5O9", "space_group": "P-1", "share_of_atoms": 0.438, "formation_energy_eV_per_atom": -2.498}, {"formula": "In2O3", "space_group": "Ia-3", "share_of_atoms": 0.312, "formation_energy_eV_per_atom": -1.94, "structure_is_from": "the Materials Project"}, {"formula": "V3O5", "space_group": "P-1", "share_of_atoms": 0.25, "formation_energy_eV_per_atom": -2.519, "structure_is_from": "the Materials Project"}], "energy_above_that_mixture_meV_per_atom": 50}, "structure": {"cell": {"a": 3.654, "b": 10.014, "c": 10.604}, "sites": [["In", "4c", 0, 0.1879, 0.25], ["V", "8f", 0, 0.132, 0.5573], ["O", "4c", 0, 0.7869, 0.25], ["O", "8f", 0, 0.0456, 0.1071], ["O", "8f", 0, 0.3161, 0.0589]], "relaxed_in": "r²SCAN+U (U = 1 eV on V)", "before_relaxation": {"source": "a calculated one from the Alexandria database", "space_group": "Cmcm", "cell": {"a": 3.853, "b": 10.064, "c": 10.542}, "sites": [["In", "4c", 0, 0.1871, 0.25], ["V", "8f", 0, 0.1386, 0.561], ["O", "4c", 0, 0.7814, 0.25], ["O", "8f", 0, 0.0387, 0.1072], ["O", "8f", 0, 0.3034, 0.0619]]}}, "notes_on_the_results": {"notes": ["Through its 6 O, In shares edges with 6 V, and corners with 2 In (In–O–In 123°) and 2 V. Through its 6 O, V shares edges with 3 In and 3 V, and corners with 1 In and 3 V (V–O–V 137 to 148°).", "The magnetic order is undecided, since the lowest states are too close to rank with confidence.", "Occupations of the d shells' natural orbitals, out of 1 for each spin, with U = 1 eV on V: V, majority 0.98, 0.63, 0.30, 0.26, 0.21 and minority 0.25, 0.24, 0.16, 0.10, 0.08.", "The electrons with a U may settle in several states, and this is the lowest that a search found in this cell.", "Its electrons could fill whole bands, but these overlap the next by at least 0.74 eV.", "The crystal comes out as a metal with its U, which suits insulators: a U favours moments, and an order of charges or orbitals that would open a gap can be missed."]}, "run_times": {"relaxation_and_ground_state": ["The learned potential PET-OMat, first guess at the structure, which DFT may not use (16 atoms): 13 s on 4 vCPUs (AMD EPYC).", "r²SCAN+U single point, 5 runs (16 atoms): from 7 s (180 k-points, light settings) to 14 s (48 k-points, spin-polarised) on 4 vCPUs (AMD EPYC), summing to 47 s.", "r²SCAN+U single point, 22 runs (spin-polarised): from 7 s (16 atoms, 180 k-points, light settings) to 91 s (64 atoms, 120 k-points) on 16 vCPUs, summing to 7.0 min.", "r²SCAN+U search for the lowest filling of the orbitals, 2 runs (16 atoms, 12 k-points, spin-polarised, light settings): 10 s to 1.8 min each on 4 vCPUs (AMD EPYC).", "r²SCAN+U relaxation, 5 runs (spin-polarised): from 20 s (32 atoms, 48 k-points, 7 steps) to 61 s (16 atoms, 192 k-points, 8 steps) on 16 vCPUs (AMD EPYC), summing to 2.9 min.", "r²SCAN+U single point with band energies, 2 runs (16 atoms, 480 k-points, spin-polarised): 13 s (bands at 28 k-points) and 27 s (bands at 223 k-points) on 16 vCPUs (AMD EPYC).", "Together these used 3.0 vCPU-hours."]}}